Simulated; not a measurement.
{"property": "how strain changes a point defect's energies", "host": "fcc Cu", "formula": "Cu", "defect": "Hf on a site of Cu", "symbol": "Hf_Cu", "method": "Plane-wave PAW DFT, in a supercell of 108 sites with 6×6×6 k-points, Methfessel–Paxton smearing of 0.2 eV and the defect's own symmetry, at 0 K and without vibrations, dispersion or spin–orbit coupling. It started on that site and was rattled and relaxed, and no other site was searched. PBEsol relaxed the atoms to 0.005 eV/Å without strain, and to 0.01 at each strain of the series. r²SCAN and RPBE each moved the atoms again, without strain. Each method has its own lattice and elastic constants, and its cutoff's middle is 390 eV in PBEsol, 450 eV in r²SCAN and 390 eV in RPBE. Each relaxed cell was searched for lower electronic states of that symmetry. A strained one starts from the unstrained structure and magnetic order, so another form may come lower under strain. Dipoles come from the stress less the perfect supercell's, averaged over the defect's own symmetry.", "known_error": "On about 4×4×4 k-points the main method (PBEsol, or RPBE in Fe, Co and Ni) missed 63 measured volumes of solutes and vacancies in elemental metals by just over 25% of their mean size on average, with every clear sign right, which narrowly fails a mark that was set beforehand. It was worst in iron and for both vacancies that were checked, whose contractions came out about twice the measured ones. No compound was checked. The series' departures from straight lines depend on the k-mesh, and are unsure.", "definitions": "Strain and stress are positive in tension. The conventional cell's a lies along x and its b in the plane of x and y, and tensors are listed as xx, yy, zz, yz, xz and xy. The elastic dipole is minus the formation energy's slope in the strain, with the atoms' chemical potentials fixed. The relaxation volume is that energy's slope in the pressure, where 1 Å³ is 6.24 meV/GPa. It's the crystal's change of volume at a fixed number of sites. An atom's listed neighbours are only its nearest, and may leave out bonds that are over about a tenth longer. Under biaxial strain the crystal is a film on the named plane with a free face, and under uniaxial stress a bar along the named direction with free sides, both by linear elasticity.", "notes": [], "host_crystal": {"space_group": "Fm-3m", "a_b_c_Å": {"PBEsol": [3.563, 3.563, 3.563], "r²SCAN": [3.576, 3.576, 3.576], "RPBE": [3.673, 3.673, 3.673]}, "volume_per_atom_Å3": {"PBEsol": 11.31, "r²SCAN": 11.43, "RPBE": 12.39}, "bulk_modulus_GPa": {"PBEsol": 168, "r²SCAN": 163, "RPBE": 124}, "elastic_constants_in_PBEsol_GPa": {"C11": 210, "C12": 148, "C44": 93}}, "structure_in_PBEsol": {"point_group_within_0.04_Å": "m-3m", "in_words": "One Hf has 12 Cu at 2.61 Å, and lies on a site of Cu, which in the perfect crystal has 12 neighbours at a mean 2.52 Å.", "nearest_atoms_Å": ["Hf 0.00 0.00 0.00", "Cu 1.84 1.84 0.00", "Cu 1.84 0.00 1.84", "Cu 1.84 0.00 -1.84", "Cu -1.84 1.84 0.00", "Cu -1.84 -1.84 0.00", "Cu 0.00 -1.84 -1.84", "Cu -1.84 0.00 1.84", "Cu 0.00 1.84 1.84", "Cu 0.00 -1.84 1.84", "Cu 1.84 -1.84 0.00", "Cu -1.84 0.00 -1.84", "Cu 0.00 1.84 -1.84"]}, "Bader_charges_and_volumes_in_PBEsol": "Hf +1.40 e and 12.7 Å³", "elastic_dipole_eV": {"PBEsol": [10.9, 10.9, 10.9, 0.0, 0.0, 0.0], "r²SCAN": [11.0, 11.0, 11.0, 0.0, 0.0, 0.0], "RPBE": [8.6, 8.6, 8.6, 0.0, 0.0, 0.0]}, "relaxation_volume_Å3": {"PBEsol": 10.4, "r²SCAN": 10.8, "RPBE": 11.1}, "slopes_of_the_formation_energy": {"meV_per_%_of_biaxial_strain": {"(1 1 1)": {"PBEsol": -139, "r²SCAN": -141, "RPBE": -112}}, "meV_per_%_of_strain_under_uniaxial_stress": {"[1 0 0]": {"PBEsol": -19, "r²SCAN": -19, "RPBE": -16}}}, "agreement_of_the_methods": "Each of the defect's volumes and slopes has 3 methods. Of the 3 that aren't close to zero, they agree on every sign, and their range is a median 15% of the largest size.", "series_in_PBEsol": {"hydrostatic_pressure": {"volume_change_%": [-1.5, 0.0, 1.5], "pressure_GPa": [2.62, 0.0, -2.42], "defect": {"change_in_formation_energy_meV": [167, 0, -159], "mean_distance_from_Hf_to_its_12_nearest_Cu_Å": [2.596, 2.609, 2.622]}}, "biaxial_strain_on_(1 1 1)": {"strain_%": [-2.0, -1.0, 0.0, 1.0, 2.0], "stress_GPa": [-7.39, -3.45, 0.0, 3.0, 5.59], "volume_change_per_unit_strain": 1.28, "defect": {"change_in_formation_energy_meV": [280, 139, 0, -139, -274], "mean_distance_from_Hf_to_its_12_nearest_Cu_Å": [2.587, 2.598, 2.609, 2.62, 2.632]}}, "uniaxial_stress_along_[1 0 0]": {"strain_%": [-1.0, 0.0, 1.0], "stress_GPa": [-0.84, 0.0, 0.92], "volume_change_per_unit_strain": 0.17, "defect": {"change_in_formation_energy_meV": [16, 0, -22], "mean_distance_from_Hf_to_its_12_nearest_Cu_Å": [2.607, 2.609, 2.61]}}}, "run_times": ["PBEsol relaxation, in the DFT code (108 atoms): 82 s on 16 vCPUs (AMD EPYC).", "PBEsol relaxation and search for lower states of the perfect supercell, in the DFT code (108 atoms): 97 s on 16 vCPUs (AMD EPYC).", "PBEsol relaxation and search for lower states, in the DFT code (108 atoms): 232 s on 16 vCPUs (AMD EPYC).", "PBEsol relaxations and searches for lower states under strain of the perfect supercell, in the DFT code, 3 runs (108 atoms): 188 to 778 s each on 16 vCPUs (AMD EPYC).", "PBEsol relaxations and searches for lower states under strain, in the DFT code, 3 runs (108 atoms): 393 to 2,442 s each on 16 vCPUs (AMD EPYC).", "r²SCAN relaxation and search for lower states of the perfect supercell, in the DFT code (108 atoms): 186 s on 16 vCPUs (AMD EPYC).", "r²SCAN relaxation and search for lower states, in the DFT code (108 atoms): 463 s on 16 vCPUs (AMD EPYC).", "RPBE relaxation and search for lower states of the perfect supercell, in the DFT code (108 atoms): 114 s on 16 vCPUs (AMD EPYC).", "RPBE relaxation and search for lower states, in the DFT code (108 atoms): 423 s on 16 vCPUs (AMD EPYC)."]}